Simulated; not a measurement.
{"formula": "Rb2VTeSe2", "space_group": "C2/m", "property": "refractive index and optical absorption", "method": {"name": "r²SCAN+rVV10 by independent particles, moved to HSE06's gap, without excitons, local fields, phonons or spin–orbit coupling", "program": "dft", "known_error": "We have no test on magnets, and in our tests on 54 other crystals with direct gaps over 1.2 eV, it missed the refractive index measured below the gap by 3% on average."}, "notes": ["HSE06 can open a false gap in a magnetic chalcogenide, pnictide or intermetallic compound of V, Cr, Fe, Co or Ni that is really a metal, or make a real gap far too wide: in one of our tests three times the measured one.", "The onsets share the error of HSE06's gap. In our tests on 44 magnetic insulators of 3d metals, HSE06 missed the measured gap, mostly an edge of absorption, by 0.7 eV on average, and was usually too wide.", "The remaining notes are on the crystal's structure and ground state.", "Without a U, the gap in r²SCAN+rVV10 of a compound with moments on an open d shell can be several times too narrow.", "r²SCAN+rVV10 can choose the wrong magnetic order, or give one to a crystal that really has none."], "caution": "Some of these results are doubtful; see the notes after them.", "values": {"refractive_index_at_long_wavelengths": 2.23, "electronic_permittivity": 4.96, "refractive_index_at_589_nm": 2.53, "refractive_index_at_589_nm_by_polarisation": {"along b": 2.17, "at 11° from a": 2.51, "at 24° from c": 2.87}, "birefringence_at_long_wavelengths": 0.37, "birefringence_at_589_nm": 0.704, "abbe_number": null, "onset_of_direct_absorption_at_1_per_μm_eV": 2.14, "onset_above_band_gap_eV": 0.25, "onset_of_direct_absorption_at_10_per_μm_eV": 2.68, "direct_absorption_at_589_nm_per_μm": 0.25, "efficiency_of_an_ideal_solar_cell_0.5_μm_thick_by_direct_absorption_percent": 14.9}, "structure": {"cell": {"a": 13.931, "b": 7.301, "c": 10.175, "beta": 125.41}, "sites": [["Rb", "4i", 0.0784, 0, 0.3589], ["Rb", "4i", 0.2786, 0, 0.1627], ["V", "4i", 0.3944, 0, 0.8387], ["Te", "4i", 0.3982, 0, 0.5958], ["Se", "4g", 0, 0.2424, 0], ["Se", "4i", 0.2087, 0, 0.7752]], "relaxed_in": "r²SCAN+rVV10", "starting_structure": "a calculated one from the Open Quantum Materials Database"}, "ground_state": {"method": "r²SCAN+rVV10", "program": "dft", "energy_above_hull_meV_per_atom": 27, "magnetic_order": "antiferromagnetic"}, "notes_on_the_results": {"notes": ["Every transition is moved up by 1.22 eV, which makes the least direct gap 1.97 eV, as in HSE06. The band gap in HSE06 is 1.89 eV, and without phonons nothing is absorbed between the two.", "The transition across r²SCAN+rVV10's least direct gap is forbidden or nearly so: its Kane energy 2|p|²/m is under 0.01 eV. The first transition at that point whose mean Kane energy is 1 eV or more lies 2.02 eV higher.", "Some polarisation reaches 1 per μm at 2.13 eV, and at 2.56 eV all of them do, a spread of 0.43 eV. The first polarisation lies at 28° from c and the last at 5° from b, 81° apart. In between, the strongest absorption falls back to 0.68 per μm, at 2.40 eV.", "Up to 9 eV, the mean ε₂, smoothed by 0.1 eV, has peaks of 3.4 at 2.9 eV, 7.3 at 3.9 eV, 4.4 at 4.7 eV and 4.2 at 6.3 eV.", "Light of 589 nm lies above the direct gap, so the index there is the real part of a complex one, which we haven't tested and which can change fast with the wavelength. The mean index rises by 0.3971 from 656 to 486 nm, for an Abbe number of 3.9, which doesn't count, since the crystal absorbs at or near those wavelengths.", "Sunlight (AM1.5G) offers 17.2 mA/cm² above the band gap of 1.89 eV, of which a film 500 nm thick on a mirror, with no reflection at its front, absorbs 10.3 by direct transitions. With only the radiative loss of a perfect absorber with that gap, a film's efficiency would be 14.9%. That is as uncertain as the absorption near the edge.", "The shift exceeds the gap that it corrects, so the strength of the absorption near the edge is uncertain. Where that absorption is strong, the index is uncertain too, even at long wavelengths. In a magnet one shift for all transitions is crude, and those within an ion's own shell, which colour many such crystals, are missing. If p, d or f levels of Te form a band edge, spin–orbit coupling mixes them, which can brighten a weak or forbidden transition, though not one that parity forbids, and can shrink the spread between polarisations.", "The remaining notes are on the crystal's structure and ground state.", "The crystal's relaxation began in space group P-1 with 12 atoms in the primitive cell, and ended within 0.03 Å of the higher symmetry of space group C2/m."]}, "run_times": {"this_property": ["HSE06 single point with band energies (24 atoms, 12 k-points, bands at 6 k-points, spin-polarised): 2.4 min on 32 vCPUs (Intel Xeon).", "r²SCAN+rVV10 single point with independent-particle optics (24 atoms, 60 k-points, 321 bands, k·p interpolation between the k-points, spin-polarised): 3.2 min on 16 vCPUs (AMD EPYC).", "r²SCAN+rVV10 single point with independent-particle optics (24 atoms, 60 k-points, 1 k-point for the optics, 60 empty bands, spin-polarised): 11 min on 16 vCPUs (Intel Xeon).", "Together these used 5.1 vCPU-hours."]}}